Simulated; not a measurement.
{"formula": "MgInGaSe4", "space_group": "I-4", "property": "infrared spectrum", "method": {"name": "r²SCAN+rVV10, from the harmonic vibrations at Γ and the Born charges, with the response to a field in r²SCAN", "program": "dft", "known_error": "In our tests of r²SCAN on 200 measured infrared and Raman lines of 41 crystals, half of the frequencies were within 1.6% and nine in ten within 7%, soft ones worst, but no intensity was compared with a measurement."}, "notes": ["By symmetry, the optical modes are 3A, seen in Raman spectra alone; and 5B + 5E, seen in both Raman and infrared spectra.", "Only a few kinds of bond are examined in naming a mode's motion, so it may also stretch others.", "The lines are at their harmonic, transverse frequencies. Stability away from Γ wasn't calculated. Intensities are areas, averaged over directions and for a mole of the formula as it's written. A relative one has the largest as 100, and is null where symmetry forbids the line. Brackets give the direction of the field that is absorbed. Only the main shares of the kinetic energy are given.", "The remaining notes are on the crystal's structure and ground state.", "The gap in r²SCAN+rVV10 is typically 20 to 30% too narrow, by our tests."], "values": {"infrared_active_lines": 10, "strongest_line_cm-1": 274, "its_intensity_km_per_mol": 457, "total_intensity_km_per_mol": 1519, "highest_polar_longitudinal_frequency_cm-1": 311, "lines": [{"frequency_cm-1": 74, "symmetry": "E (⊥ c)", "relative_intensity": 0, "raman_active": true, "kinetic_energy": "Se 60%, In 22%"}, {"frequency_cm-1": 97, "symmetry": "E (⊥ c)", "relative_intensity": 3, "raman_active": true, "kinetic_energy": "Se 65%, Ga 19%"}, {"frequency_cm-1": 98, "symmetry": "B (∥ c)", "relative_intensity": 9, "raman_active": true, "kinetic_energy": "Se 59%, In 26%"}, {"frequency_cm-1": 105, "symmetry": "B (∥ c)", "relative_intensity": 3, "raman_active": true, "kinetic_energy": "Se 49%, Ga 22%, In 20%"}, {"frequency_cm-1": 132, "symmetry": "A", "relative_intensity": null, "raman_active": true, "kinetic_energy": "Se 100%"}, {"frequency_cm-1": 177, "symmetry": "A", "relative_intensity": null, "raman_active": true, "kinetic_energy": "Se 100%"}, {"frequency_cm-1": 197, "symmetry": "A", "relative_intensity": null, "raman_active": true, "kinetic_energy": "Se 100%"}, {"frequency_cm-1": 201, "symmetry": "B (∥ c)", "relative_intensity": 27, "raman_active": true, "kinetic_energy": "Se 69%, In 30%"}, {"frequency_cm-1": 211, "symmetry": "E (⊥ c)", "relative_intensity": 69, "raman_active": true, "kinetic_energy": "Se 57%, In 42%"}, {"frequency_cm-1": 235, "symmetry": "E (⊥ c)", "relative_intensity": 53, "raman_active": true, "kinetic_energy": "Ga 56%, Se 42%", "motion": "stretches Ga–Se"}, {"frequency_cm-1": 249, "symmetry": "B (∥ c)", "relative_intensity": 20, "raman_active": true, "kinetic_energy": "Ga 52%, Se 46%", "motion": "stretches Ga–Se"}, {"frequency_cm-1": 274, "symmetry": "E (⊥ c)", "relative_intensity": 100, "raman_active": true, "kinetic_energy": "Mg 83%, Se 15%", "motion": "stretches Mg–Se"}, {"frequency_cm-1": 290, "symmetry": "B (∥ c)", "relative_intensity": 48, "raman_active": true, "kinetic_energy": "Mg 76%, Se 16%", "motion": "stretches Mg–Se"}]}, "structure": {"cell": {"a": 5.708, "c": 11.333}, "sites": [["Mg", "2a", 0, 0, 0], ["In", "2c", 0, 0.5, 0.25], ["Ga", "2b", 0, 0, 0.5], ["Se", "8g", 0.2142, 0.2604, 0.629]], "relaxed_in": "r²SCAN+rVV10", "starting_structure": "a calculated one, made by putting other elements into a structure from the Materials Project or the Crystallography Open Database and relaxing it with the learned potential PET-OMat"}, "ground_state": {"method": "r²SCAN+rVV10", "program": "dft", "energy_above_hull_meV_per_atom": 6, "magnetic_order": "none"}, "notes_on_the_results": {"notes": ["The Born charges, as means over directions and each element's atoms, are 1.98 for Mg, 2.76 for In, 2.57 for Ga and −1.83 for Se. A line's dipole needn't follow from the mean Born charges, since their principal values run from −2.44 to −1.11 for Se."]}, "run_times": {"this_property": ["r²SCAN+rVV10 finite-difference Γ-point phonons with their ground state (7 atoms, 75 k-points): 31 s on 16 vCPUs (AMD EPYC).", "r²SCAN DFPT permittivity and Born charges with their ground state (7 atoms, 75 k-points, 7×7×7 k-mesh for the density and further k-points of its own for the field's response): 30 s on 16 vCPUs (AMD EPYC).", "Together these used 16 vCPU-minutes."]}}